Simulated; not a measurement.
{"formula": "K3NpSi2O8", "space_group": "C2/m", "property": "magnetic ground state among collinear orders", "method": {"name": "r²SCAN", "program": "dft", "known_error": "On compounds of Ce, Yb and the actinides in our tests, it told rightly whether a magnet has a net moment or is an antiferromagnet in 29 of 41, and gave moments to 30 of 43 that have no magnetic order."}, "notes": ["The moments are spins alone, and a site's is that within a sphere whose radius is about 0.4 of its atom's shortest bond.", "A label such as O1 counts that element's sites, in the structure's order.", "The values with spin–orbit coupling rest on a further run, with no atom moved and the spins started along c. All the others leave it out. A small change in an actinide's spin doesn't show that the coupling matters little.", "A partly filled 5f shell has several states in r²SCAN, and a calculation can end in one that is up to 0.1 eV per atom above the lowest, with another gap and another ranking of the magnetic orders. An order of the 5f electrons can distort a crystal far more here than it really does: in our tests it strained a cubic one by 3.5%.", "The moments on neptunium are the spins alone, without the orbital moment, which opposes the spin and is usually as large or larger. The real moments on neptunium, and their order, may be quite different, or they may vanish.", "r²SCAN puts the filled 5f levels of neptunium too high and the empty ones too low, so the real gap may be much wider than r²SCAN's, as it was by 1.5 to 2 eV in our tests of three dioxides.", "With spin–orbit coupling a gap in r²SCAN is usually too narrow, so it needn't be nearer the real one than the gap without."], "caution": "Some of these results are doubtful; see the notes after them.", "values": {"magnetic_order": "ferromagnetic", "kind_of_order_is_decided_in_this_method": false, "net_moment_μB_per_formula_unit": 2.0, "magnetisation_T": 0.11, "site_moments_μB": {"Np": 1.81, "O1": -0.05}, "with_spin_orbit": {"sizes_of_spin_moments_μB": {"Np": 1.67}, "net_spin_moment_μB_per_formula_unit": 1.88}, "without_it_on_the_same_k_points": {"sizes_of_spin_moments_μB": {"Np": 1.81}, "net_spin_moment_μB_per_formula_unit": 2.0}, "list_of_orders_from_another_structure_or_filling": [{"order": "spins opposed in none of the Np–Np pairs at 5.44 Å and all at 8.10 Å", "energy_meV_per_magnetic_atom": -0.1}, {"order": "parallel spins", "energy_meV_per_magnetic_atom": 0}, {"order": "spins opposed in half of the Np–Np pairs at 5.44 Å and none at 8.10 Å", "energy_meV_per_magnetic_atom": 0.9}, {"order": "spins opposed in all of the Np–Np pairs at 5.44 Å and all at 8.10 Å", "energy_meV_per_magnetic_atom": 2.0}]}, "structure": {"cell": {"a": 9.284, "b": 5.664, "c": 8.102, "beta": 90.55}, "sites": [["K", "2a", 0, 0, 0], ["K", "4i", 0.3084, 0, 0.2052], ["Np", "2c", 0, 0, 0.5], ["Si", "4i", 0.3437, 0, 0.7124], ["O", "4i", 0.2177, 0, 0.5647], ["O", "4i", 0.2712, 0, 0.8879], ["O", "8j", 0.0533, 0.2657, 0.3148]], "relaxed_in": "r²SCAN", "starting_structure": "a calculated one from the Alexandria database"}, "ground_state": {"method": "r²SCAN", "program": "dft", "energy_above_hull_meV_per_atom": 44}, "notes_on_the_results": {"notes": ["By their coarse meshes of k-points, the list's energies can be several meV off.", "The runs in the list of orders had another structure, spin state or filling of the orbitals than the ground state, so their energies don't measure the coupling of its spins.", "The crystal's relaxation moved far from the starting structure.", "The crystal's relaxation began in space group P-3m1 with 14 atoms in the primitive cell, and didn't keep that symmetry.", "The magnetic order is undecided, since the lowest states are too close to rank with confidence. One of them has opposed spins and no net moment, and the values are for another.", "This is the lowest state found from 12 collinear starts. The list's distances and energies, per Np, are from rougher runs with fewer k-points, on one structure close to the final one. With the two compared states relaxed and with the full k-points, the best other state lies within 0.1 meV per Np of it. In the rougher runs, an opposed order at +0.9 meV per Np has a gap in r²SCAN that is 0.11 eV wider than parallel spins'. The list leaves out further states, from +2.0 up.", "The starting structure's symmetry leaves electrons in a partly filled degenerate level, so strains that split it were tried too, and led to this state.", "Parallel spins gain 402 meV per Np on leaving the crystal's symmetry, under which the electrons share a degenerate level's orbitals equally. That comes from filling some of those orbitals rather than others, together with the distortion, and mostly from the filling if the atoms hardly move.", "Spin–orbit coupling, which the search of orders leaves out, splits an f shell's levels by itself, so the real crystal may gain nothing by distorting."]}}